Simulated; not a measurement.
{"formula": "YCu2", "space_group": "Imma", "property": "the elastic constants, and the bulk, shear and Young's moduli", "method": {"name": "small strains, starting from the crystal as relaxed in r²SCAN", "program": "our DFT code", "run_in": "r²SCAN", "as_run": ["Our DFT code strained the relaxed crystal, in r²SCAN."], "in_general": "The cell is strained slightly along each independent direction, its atoms are relaxed, and the elastic constants are read from the stresses, in the ground state's own method and magnetic order. The moduli are Hill's means for a dense polycrystal at 0 K. They say how a perfect crystal gives at first, and nothing of when it yields or breaks. Our DFT code, VASP or ABINIT gives the forces and stresses, and our own scripts fit the constants to them. Outside our DFT code they also relax the atoms, and they correct VASP's stress for its cutoff."}, "notes": ["Our DFT code strained the relaxed crystal, in r²SCAN."], "structure": {"cell": {"a": 4.259, "b": 6.858, "c": 7.253}, "sites": [["Y", "4e", 0, 0.25, 0.0427], ["Cu", "8h", 0, 0.052, 0.6651]], "relaxed_in": "r²SCAN", "starting_structure": "a measured one from the Crystallography Open Database"}, "values": {"bulk_modulus_in_GPa": 87, "shear_modulus_in_GPa": 18, "Young's_modulus_in_GPa": 52}, "notes_on_the_results": {"notes": ["Elastic constants in GPa (atoms relaxed under strains of about 2%, x along a and y in the plane of a and b): C₁₁ = 134, C₁₂ = 65.1, C₁₃ = 95.6, C₂₂ = 107, C₂₃ = 58.7, C₃₃ = 122, C₄₄ = 12.2, C₅₅ = 26.5, C₆₆ = 12.5.", "A polycrystal, by Hill's mean: bulk modulus 87.2 GPa, shear modulus 18.5 GPa, Young's modulus 51.7 GPa, Poisson's ratio 0.40."]}, "run_times": {"this_calculation": ["Our DFT code, r²SCAN relaxation in a fixed cell for the elastic constants, 6 runs (6 atoms, 16×16×16 k-mesh): from 1.8 min (4 steps) to 7.9 min (5 steps) on 16 vCPUs, summing to 30 min."]}}